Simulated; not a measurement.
{"film": "amorphous In–Ga–Zn oxide (In:Ga:Zn = 5:1:3)", "defect": "one added H", "series": "Added H atoms in amorphous In–Ga–Zn oxide (In:Ga:Zn = 5:1:3), from site to site", "method": "Plane-wave PAW DFT in our DFT code, at the one k-point (¼, ¼, ¼) and at the film's own fixed lattice. r²SCAN found the structures, with the middle of a smooth cutoff at 330 eV in the searches and then at 540 eV. HSE06, DD-PBE0 and HISS are single points at those structures, at 510 eV. DD-PBE0 has 1/ε∞ = 0.255 of exact exchange, by the film's calculated ε∞, and HISS is a double range-separated hybrid. An even number of electrons was relaxed without spin, and then tested for a lower magnetic state in r²SCAN, but in the hybrids only at saddles with a narrow gap. \"HSE06, relaxed\" is no single point, but has each structure converged again in HSE06. At each charge DFT relaxed starting structures about the site, and for a full shell that stayed there a learned potential proposed more. The lowest form at the site was taken, which needn't be the lowest in the cell. Where hops were searched, it then settled, step by step, into any lower minimum that it reaches with its electrons kept, either over less than 0.2 eV or, if that minimum is no hop away, by a way no higher than its lowest hop. Values are for the settled form unless they say otherwise. H was searched throughout one sphere, of radius 3.5 Å about an O, so its forms lie at different places. At +1 it's a hydroxyl. At −1 it was searched as H⁻ on metal, and separately as a hydroxyl beside two electrons that metals trap within 4.2 Å of the H, and a level takes the lower of those in each method unless it says otherwise. That second search mostly began by drawing two metals together as the O between them made way. It had no learned potential, hops or settling, so how fast its form arises is unknown, and charge 0 wasn't started from it. A hop moves an O or H by over 1.5 Å to another site, or changes what an H is bonded to. It keeps any trapped electrons at every minimum and saddle on its way, and in r²SCAN has a barrier back of at least 0.15 eV. Its barrier is r²SCAN's highest saddle over the start, with no zero-point energy or correction for images. Where it has several, those within 0.1 eV of that one were tested too, and some lower ones, as where its prefactor is large. Its rate adds the waiting time over any of them that lengthens the wait by a quarter or more in some method. An untested one may still be the slowest. A rate is along that one way, and counts no time in any minimum but the start. A hop's end may fall further. A single hop may be undone, so these aren't the activation energies of diffusion. Climbing-image nudged elastic bands (NEBs) ran towards the likeliest neighbouring minima. A saddle was sought at each hump, and any that converged was relaxed down both sides, until saddles, or NEBs with no hump, joined the two ends, or a few rounds had run. The lowest hops found are given, with each sort of end in turn. Rates are from harmonic transition-state theory with quantum modes and no thermal expansion, times Skodje and Truhlar's tunnelling factor for a parabolic barrier. A prefactor is one saddle's rate divided by exp(−barrier/kT), so it includes the zero-point energy, which the barrier leaves out. Every method's rate has r²SCAN's prefactor, in which any other mode within 15 cm⁻¹ of zero counts as 15. The modes are the whole cell's, at the lower cutoff. Structures and charges are r²SCAN's. In, Ga and Zn count as bonded to O within 2.65, 2.35 and 2.5 Å, and to H within 2.45, 2.2 and 2.25. A bond to O is broken or made if it passes that by 0.15 Å on both sides. Coordinates are in Å from the O, the vacant site, the H or the middle of two H.", "film's_making": "The film is modelled by 6 cubic, periodic and stoichiometric cells of 168 atoms, with no surface and no hydrogen of their own. A learned potential cooled each from a melt, at 10 K/ps from 1,900 to 700 K, at no pressure. 2 more of this film's cells were dropped for beginning to crystallise. r²SCAN relaxed the cells to zero pressure, though a cube keeps a shear stress of about 1 GPa, and aged them: it put a vacancy (neutral, and +2) or a proton at each O, or a hydride beside each metal atom, relaxed, undid that and relaxed again, and kept any form that was over 0.04 eV lower with no O–O or metal–metal bond. A wider search can still find lower ones. A sputtered or ALD film isn't made so, and its structure may differ.", "known_errors": "At 34 sites r²SCAN's search was repeated with twice the effort and another seed. Of their 50 lowest barriers, 37 stayed within 0.05 eV. The rest moved by a median of 24%, and three several-fold, mostly as the defect began in another form. At the full cutoff and with opposite finite differences, 12 hops' r²SCAN prefactors moved by 0.08 of a decade (root mean square; 20%), but the harmonic approximation itself wasn't tested. Converged again in cells eight times as large, in r²SCAN at the lower cutoff, 61 barriers moved by 0.10 eV (root mean square; 12% of their mean), and most where the defect rearranges the film widely. Nine more had saddles whose filled level lay over r²SCAN's conduction edge or within 0.3 eV of it, and at least four of those ionised. Even with their electrons kept at the defect, the nine fell by 25% on average (17% in HSE06 at those structures), and two by over 75%. At the same structures, 31 r²SCAN barriers differed in VASP by 0.05 eV (root mean square; 6%). Against the RPA at the same structures, 36 barriers of defects with H were on average 12% lower in r²SCAN, and 7 to 8% in HSE06 and DD-PBE0, while HISS's scattered by 12%. For 24 of bare vacancies, the root mean square difference was 5% in HSE06 and DD-PBE0, 10% in r²SCAN and 14% in HISS. ", "lab_check": "We found no measurement of single hops in a film, or of H⁻'s, so only H⁺'s long-range diffusion was tested. For H⁺ in crystalline In₂O₃, HSE06's diffusivity at 450 °C was 6 times the measured one, within our bar of 30 times, but its activation energy was 44% (0.21 eV) too high, which misses our bar of 25%. In amorphous InGaZnO₄, HSE06's diffusivity (a geometric mean of eight cells) was off from four measured ones by a factor of 12 (from the logarithms' root mean square), within the bar of 30, being about 12 times too low at 100 °C and 19 times too high at 400. Its activation energy was 54% (0.44 eV) over the slope through those four, which misses the bar of 25%, and the other methods' were 46 to 68% over. The search was widened after the first comparison, in which HSE06 had a factor of 14 and 61%. The four are from one study, by way of a later paper's figure, of films rich in H whose ratio we took to be 1:1:1, and don't lie on one line: deuterium's slope up to 200 °C is 0.89 eV, and H's from 300 °C is 1.29. In crystalline ZnO, where we set no bar as measured slopes disagree, HSE06's diffusivity at 300 °C was about 85 times two measured ones, which traps may lower. Models of films' anneals and transistors' drift that were built on like calculations have missed their tests against measurements.", "cell": {"atoms": "In40 Ga8 Zn24 O96", "side_Å": 12.96, "film's_density_g/cm³": 6.31}, "site": "cell 3, site 105, an O that was chosen at random, apart from its cell's others", "charges": [{"charge": "+1", "start": {"hydrogen_is": "a hydroxyl", "hydrogen": [{"nearest_O_Å": 0.969, "next_O_Å": 2.45, "between_those_O_Å": 3.23, "nearest_O's_metals": "Zn at 2.25 Å (5 O), In at 2.33 Å (6 O), In at 2.48 Å (5 O)", "Bader_charge_e": 0.56}]}, "search": "18 relaxations at neighbouring places, 30 NEBs and 34 saddles, after pooling with another search in this cell", "hops": [{"hop": "the proton moves to another O", "saddles_on_the_way": 5, "at_the_highest": "H turns on its O", "H_moves_Å": [4.1], "film's_change": {"furthest_move": "Zn by 1.44 Å", "move_over_0.5_Å": "1 Zn and 2 O", "bonds_broken": "3 In–O and 2 Zn–O", "bonds_made": "1 In–O and 2 Zn–O"}, "saddle": {"its_unstable_mode_moves_most": "H", "hydrogen": [{"nearest_O_Å": 0.965, "next_O_Å": 1.99, "between_those_O_Å": 2.75, "nearest_O's_metals": "In at 2.04 Å (5 O), In at 2.16 Å (5 O)", "Bader_charge_e": 0.56}], "atoms_within_3.5_Å_of_the_moving_H_xyz": "H 0.00 0.00 0.00; O 0.78 0.43 0.38; O -0.52 -1.89 -0.33; Zn 0.93 -1.14 -1.60; In -2.20 -0.63 0.25; O -1.75 0.38 -1.60; O -1.40 -0.08 2.05; In 1.49 1.89 -0.86; In 0.62 0.16 2.52; O 2.23 -1.94 -0.36; O 1.85 0.42 -2.44; In 0.68 -2.94 0.99", "imaginary_wavenumber_cm⁻¹": 309}, "end": {"hydrogen_is": "a hydroxyl", "hydrogen": [{"nearest_O_Å": 0.994, "next_O_Å": 1.65, "between_those_O_Å": 2.61, "nearest_O's_metals": "In at 2.06 Å (5 O), In at 2.19 Å (6 O), Zn at 2.43 Å (5 O)", "Bader_charge_e": 0.59}]}, "end_over_the_start_eV": {"r²SCAN": 0.81, "HSE06": 0.83, "DD-PBE0": 0.83, "HISS": 0.87, "HSE06, relaxed": 0.81}, "barrier_eV": {"r²SCAN": 1.05, "HSE06": 1.07, "DD-PBE0": 1.08, "HISS": 1.09, "HSE06, relaxed": 1.05}, "barrier's_range_across_methods": {"eV": 0.04, "percent_of_their_mean": 4}, "zero-point_change_eV": 0.0, "other_saddles_that_slow_it": [{"over_r²SCAN's_highest_eV": {"r²SCAN": -0.06, "HSE06": -0.06, "DD-PBE0": -0.06, "HISS": -0.06}, "imaginary_wavenumber_cm⁻¹": 250, "zero-point_change_eV": 0.0, "prefactor_THz": {"100 °C": 18.0, "250 °C": 19.0, "400 °C": 20.0}}], "rates": {"100 °C": {"prefactor_THz": 15.0, "log10_of_the_rate_per_second": {"r²SCAN": -1.1, "HSE06": -1.3, "DD-PBE0": -1.4, "HISS": -1.6, "HSE06, relaxed": -1.1}, "range_in_decades": 0.5, "H's_rate_over_D's": 1.3}, "250 °C": {"prefactor_THz": 16.0, "log10_of_the_rate_per_second": {"r²SCAN": 3.0, "HSE06": 2.8, "DD-PBE0": 2.8, "HISS": 2.6, "HSE06, relaxed": 3.0}, "range_in_decades": 0.4, "H's_rate_over_D's": 1.3}, "400 °C": {"prefactor_THz": 16.0, "log10_of_the_rate_per_second": {"r²SCAN": 5.2, "HSE06": 5.1, "DD-PBE0": 5.0, "HISS": 4.9, "HSE06, relaxed": 5.2}, "range_in_decades": 0.3, "H's_rate_over_D's": 1.3}}, "notes": ["Its rates, and H's over D's (in r²SCAN), count the other saddle given too, while the barrier and the prefactor beside them are those of r²SCAN's highest alone. A height over it is from single points at both saddles, as the search left them, with spin tested only at a narrow gap. Relaxed HSE06 takes HSE06's."]}, {"hop": "the proton moves to another O", "saddles_on_the_way": 4, "at_the_highest": "a rearrangement on the way", "H_moves_Å": [2.04], "film's_change": {"furthest_move": "Zn by 1.34 Å", "move_over_0.5_Å": "3 Zn and 2 O", "bonds_broken": "2 In–O and 5 Zn–O", "bonds_made": "1 In–O and 5 Zn–O"}, "saddle": {"its_unstable_mode_moves_most": "H", "hydrogen": [{"nearest_O_Å": 0.981, "next_O_Å": 2.2, "between_those_O_Å": 2.62, "nearest_O's_metals": "In at 2.12 Å (5 O), Zn at 2.24 Å (4 O), In at 2.57 Å (6 O)", "Bader_charge_e": 0.6}], "atoms_within_3.5_Å_of_the_moving_H_xyz": "H 0.00 0.00 0.00; O 0.80 0.56 0.12; O -1.05 0.90 -1.71; O -1.45 -1.62 0.52; Ga -0.96 2.16 -0.41; Zn 1.81 -0.67 -1.46; In 1.81 -0.46 1.68; O -1.70 1.69 1.25; Zn -2.66 -0.09 1.14; O 2.26 -1.87 0.04; Zn -2.63 -0.19 -1.85; O 0.67 -1.86 2.57; O 0.87 -1.49 -2.93; In 2.15 2.51 -0.86; O 0.38 3.43 -0.29; O 2.77 0.91 -1.94", "imaginary_wavenumber_cm⁻¹": 86}, "end": {"hydrogen_is": "a hydroxyl", "hydrogen": [{"nearest_O_Å": 0.983, "next_O_Å": 1.87, "between_those_O_Å": 2.59, "nearest_O's_metals": "In at 2.11 Å (5 O), In at 2.24 Å (6 O), Ga at 2.29 Å (5 O)", "Bader_charge_e": 0.61}]}, "end_over_the_start_eV": {"r²SCAN": 0.85, "HSE06": 0.86, "DD-PBE0": 0.87, "HISS": 0.88, "HSE06, relaxed": 0.85}, "barrier_eV": {"r²SCAN": 1.12, "HSE06": 1.14, "DD-PBE0": 1.14, "HISS": 1.15, "HSE06, relaxed": 1.12}, "barrier's_range_across_methods": {"eV": 0.03, "percent_of_their_mean": 3}, "zero-point_change_eV": 0.0, "rates": {"100 °C": {"prefactor_THz": 24.0, "log10_of_the_rate_per_second": {"r²SCAN": -1.7, "HSE06": -2.0, "DD-PBE0": -2.1, "HISS": -2.2, "HSE06, relaxed": -1.8}, "range_in_decades": 0.5, "H's_rate_over_D's": 1.0}, "250 °C": {"prefactor_THz": 25.0, "log10_of_the_rate_per_second": {"r²SCAN": 2.6, "HSE06": 2.4, "DD-PBE0": 2.4, "HISS": 2.3, "HSE06, relaxed": 2.6}, "range_in_decades": 0.3, "H's_rate_over_D's": 1.1}, "400 °C": {"prefactor_THz": 25.0, "log10_of_the_rate_per_second": {"r²SCAN": 5.0, "HSE06": 4.9, "DD-PBE0": 4.8, "HISS": 4.8, "HSE06, relaxed": 5.0}, "range_in_decades": 0.3, "H's_rate_over_D's": 1.1}}}, {"hop": "the proton moves to another O", "saddles_on_the_way": 2, "H_moves_Å": [2.28], "film's_change": {"furthest_move": "Zn by 1.50 Å", "move_over_0.5_Å": "1 Zn", "bonds_broken": "1 In–O and 3 Zn–O", "bonds_made": "2 Zn–O"}, "saddle": {"its_unstable_mode_moves_most": "O", "hydrogen": [{"nearest_O_Å": 1.004, "next_O_Å": 1.79, "between_those_O_Å": 2.69, "nearest_O's_metals": "Ga at 1.92 Å (5 O), Zn at 2.09 Å (4 O), Zn at 2.11 Å (4 O)", "Bader_charge_e": 0.61}], "moving_O's_metals": "Zn at 1.99 Å (4 O), In at 2.20 Å (5 O)", "atoms_within_3.5_Å_of_the_moving_O_xyz": "O 0.00 0.00 0.00; H 0.35 1.40 -1.06; Zn -1.22 1.12 1.11; In 0.42 -1.27 -1.74; Zn -1.74 1.03 -1.71; O -0.01 2.22 -1.52; O -2.78 0.62 -0.10; Zn -2.65 -1.30 0.41; O -1.33 -0.60 -2.60; Zn 2.15 -1.79 1.15; O 1.27 -2.73 -0.42; In -0.45 -1.27 2.80; O 2.06 2.36 0.15; O 1.62 -0.38 2.68; Zn 2.77 0.91 -1.27; O 1.90 -0.04 -2.72; O 3.29 -0.37 0.17; O -0.48 2.99 1.41; In 2.67 1.07 1.70; O -1.87 0.33 2.79; O -1.73 -2.55 1.52", "imaginary_wavenumber_cm⁻¹": 90}, "end": {"hydrogen_is": "a hydroxyl", "hydrogen": [{"nearest_O_Å": 0.975, "next_O_Å": 2.11, "between_those_O_Å": 2.99, "nearest_O's_metals": "Ga at 1.94 Å (5 O), Zn at 2.06 Å (4 O), Zn at 2.11 Å (4 O)", "Bader_charge_e": 0.59}]}, "end_over_the_start_eV": {"r²SCAN": 0.84, "HSE06": 0.91, "DD-PBE0": 0.91, "HISS": 0.97}, "barrier_eV": {"r²SCAN": 1.21, "HSE06": 1.27, "DD-PBE0": 1.27, "HISS": 1.35, "HSE06, relaxed": 1.26}, "barrier's_range_across_methods": {"eV": 0.14, "percent_of_their_mean": 11}, "zero-point_change_eV": -0.02, "rates": {"100 °C": {"prefactor_THz": 12.0, "log10_of_the_rate_per_second": {"r²SCAN": -3.3, "HSE06": -4.0, "DD-PBE0": -4.1, "HISS": -5.2, "HSE06, relaxed": -4.0}, "range_in_decades": 1.8, "H's_rate_over_D's": 1.1}, "250 °C": {"prefactor_THz": 10.0, "log10_of_the_rate_per_second": {"r²SCAN": 1.3, "HSE06": 0.8, "DD-PBE0": 0.7, "HISS": 0.0, "HSE06, relaxed": 0.8}, "range_in_decades": 1.3, "H's_rate_over_D's": 1.1}, "400 °C": {"prefactor_THz": 9.1, "log10_of_the_rate_per_second": {"r²SCAN": 3.9, "HSE06": 3.5, "DD-PBE0": 3.4, "HISS": 2.8, "HSE06, relaxed": 3.5}, "range_in_decades": 1.0, "H's_rate_over_D's": 1.1}}, "notes": ["At the end, relaxing in HSE06 led to another structure, with a move of 1.1 Å, so that has no value."]}, {"hop": "the proton moves to another O", "saddles_on_the_way": 3, "at_the_highest": "H turns on its O", "H_moves_Å": [3.61], "film's_change": {"furthest_move": "Zn by 1.60 Å", "move_over_0.5_Å": "2 Zn and 3 O", "bonds_broken": "2 In–O and 4 Zn–O", "bonds_made": "1 In–O and 3 Zn–O"}, "saddle": {"its_unstable_mode_moves_most": "H", "hydrogen": [{"nearest_O_Å": 0.969, "next_O_Å": 2.01, "between_those_O_Å": 2.83, "nearest_O's_metals": "Zn at 1.99 Å (4 O), In at 2.12 Å (5 O)", "Bader_charge_e": 0.53}], "atoms_within_3.5_Å_of_the_moving_H_xyz": "H 0.00 0.00 0.00; O -0.42 0.51 -0.71; O 1.64 -1.08 0.43; Zn 1.49 0.59 1.37; Zn 0.05 -2.21 0.16; Zn 1.07 0.56 -2.05; In -2.26 -0.49 -1.02; O 0.42 -0.34 2.70; O -1.12 -2.36 -1.41; O -2.42 0.49 1.68; O 1.26 -1.22 -2.73; O -1.66 -2.45 1.39; O -1.29 2.93 0.84; O 2.12 2.35 1.15", "imaginary_wavenumber_cm⁻¹": 231}, "end": {"hydrogen_is": "a hydroxyl", "hydrogen": [{"nearest_O_Å": 1.001, "next_O_Å": 1.64, "between_those_O_Å": 2.63, "nearest_O's_metals": "Zn at 2.05 Å (4 O), Zn at 2.12 Å (4 O), In at 2.20 Å (5 O)", "Bader_charge_e": 0.62}]}, "end_over_the_start_eV": {"r²SCAN": 0.38, "HSE06": 0.42, "DD-PBE0": 0.43, "HISS": 0.46, "HSE06, relaxed": 0.41}, "barrier_eV": {"r²SCAN": 1.29, "HSE06": 1.31, "DD-PBE0": 1.32, "HISS": 1.34, "HSE06, relaxed": 1.3}, "barrier's_range_across_methods": {"eV": 0.04, "percent_of_their_mean": 3}, "zero-point_change_eV": 0.01, "other_saddles_that_slow_it": [{"over_r²SCAN's_highest_eV": {"r²SCAN": -0.06, "HSE06": -0.02, "DD-PBE0": -0.01, "HISS": 0.05}, "imaginary_wavenumber_cm⁻¹": 102, "zero-point_change_eV": -0.02, "prefactor_THz": {"100 °C": 13.0, "250 °C": 10.0, "400 °C": 8.6}}], "rates": {"100 °C": {"prefactor_THz": 4.3, "log10_of_the_rate_per_second": {"r²SCAN": -4.9, "HSE06": -5.2, "DD-PBE0": -5.3, "HISS": -5.8, "HSE06, relaxed": -5.0}, "range_in_decades": 0.9, "H's_rate_over_D's": 1.3}, "250 °C": {"prefactor_THz": 4.7, "log10_of_the_rate_per_second": {"r²SCAN": 0.2, "HSE06": -0.1, "DD-PBE0": -0.2, "HISS": -0.5, "HSE06, relaxed": 0.0}, "range_in_decades": 0.7, "H's_rate_over_D's": 1.2}, "400 °C": {"prefactor_THz": 4.9, "log10_of_the_rate_per_second": {"r²SCAN": 2.9, "HSE06": 2.7, "DD-PBE0": 2.7, "HISS": 2.3, "HSE06, relaxed": 2.8}, "range_in_decades": 0.6, "H's_rate_over_D's": 1.2}}, "notes": ["Its rates, and H's over D's (in r²SCAN), count the other saddle given too, while the barrier and the prefactor beside them are those of r²SCAN's highest alone. A height over it is from single points at both saddles, as the search left them, with spin tested only at a narrow gap. Relaxed HSE06 takes HSE06's."]}]}, {"charge": "−1", "start": {"hydrogen_is": "H on metal", "hydrogen": [{"nearest_O_Å": 2.485, "its_metals": "In at 1.78 Å (5 O), Zn at 1.86 Å (4 O)", "Bader_charge_e": -0.39}]}, "search": "22 relaxations at neighbouring places, 11 NEBs and 17 saddles", "ionising": "It can give electrons to the conduction band, as it becomes a hydroxyl. In r²SCAN the lowest such way found has its top 0.58 eV over the start. That is only an upper bound, and has no rate, since the band lies well over its true edge at this k-point. That way is lower than any hop that was found at this charge, so in r²SCAN it would probably ionise first.", "hops": [{"hop": "H moves among the metals", "saddles_on_the_way": 1, "H_moves_Å": [3.0], "film's_change": {"furthest_move": "O by 0.32 Å", "bonds_broken": "1 In–O"}, "saddle": {"its_unstable_mode_moves_most": "H", "hydrogen": [{"nearest_O_Å": 2.324, "its_metals": "In at 1.98 Å (5 O), Zn at 2.05 Å (4 O)", "Bader_charge_e": -0.42}], "atoms_within_3.5_Å_of_the_moving_H_xyz": "H 0.00 0.00 0.00; In -1.94 -0.39 0.11; Zn 0.87 -1.53 -1.06; O -0.69 -2.22 -0.02; O 0.13 2.28 -0.47; In 2.07 1.36 -0.60; O -1.87 0.34 -1.99; O 2.67 -0.67 -0.41; Zn -0.18 -2.19 1.82; O -1.85 -1.00 2.30; O 1.29 -1.17 2.72; In -0.62 2.12 -2.43; O 2.34 1.85 1.46; O 0.26 -1.41 -3.04; In 0.42 3.04 1.43; O 0.03 1.44 3.11; O 1.55 1.44 -2.69; Zn 2.76 -1.45 1.47", "imaginary_wavenumber_cm⁻¹": 323}, "end": {"hydrogen_is": "H on metal", "hydrogen": [{"nearest_O_Å": 2.283, "its_metals": "Zn at 1.58 Å (4 O), In at 2.03 Å (5 O)", "Bader_charge_e": -0.41}]}, "end_over_the_start_eV": {"r²SCAN": 0.57, "HSE06": 0.61, "DD-PBE0": 0.61, "HISS": 0.63, "HSE06, relaxed": 0.6}, "barrier_eV": {"r²SCAN": 0.83, "HSE06": 0.82, "DD-PBE0": 0.83, "HISS": 0.88, "HSE06, relaxed": 0.83}, "barrier's_range_across_methods": {"eV": 0.06, "percent_of_their_mean": 7}, "zero-point_change_eV": -0.05, "rates": {"100 °C": {"prefactor_THz": 9.4, "log10_of_the_rate_per_second": {"r²SCAN": 1.8, "HSE06": 1.9, "DD-PBE0": 1.8, "HISS": 1.0, "HSE06, relaxed": 1.8}, "range_in_decades": 0.8, "H's_rate_over_D's": 1.9}, "250 °C": {"prefactor_THz": 6.4, "log10_of_the_rate_per_second": {"r²SCAN": 4.8, "HSE06": 4.9, "DD-PBE0": 4.8, "HISS": 4.3, "HSE06, relaxed": 4.8}, "range_in_decades": 0.6, "H's_rate_over_D's": 1.6}, "400 °C": {"prefactor_THz": 5.3, "log10_of_the_rate_per_second": {"r²SCAN": 6.5, "HSE06": 6.6, "DD-PBE0": 6.5, "HISS": 6.1, "HSE06, relaxed": 6.5}, "range_in_decades": 0.4, "H's_rate_over_D's": 1.4}}, "notes": ["At the end, in r²SCAN, the highest filled level lies over the conduction edge or within 0.3 eV of it, so in a larger cell the band may take its electrons."]}, {"hop": "H moves among the metals", "saddles_on_the_way": 1, "H_moves_Å": [3.45], "film's_change": {"furthest_move": "O by 0.47 Å", "bonds_broken": "1 In–O"}, "saddle": {"its_unstable_mode_moves_most": "H", "hydrogen": [{"nearest_O_Å": 2.291, "its_metals": "Zn at 1.76 Å (4 O), Zn at 2.14 Å (5 O)", "Bader_charge_e": -0.4}], "atoms_within_3.5_Å_of_the_moving_H_xyz": "H 0.00 0.00 0.00; Zn -0.54 -0.37 1.64; Zn -0.96 -1.05 -1.60; O -1.31 -1.81 0.50; O 0.20 0.51 -2.44; O 1.06 0.82 2.34; O -0.02 2.70 0.24; O -1.69 1.27 1.87; O 2.81 -0.74 -0.25; O 0.70 -2.22 -1.78; In -2.06 2.11 -0.02; In 0.41 -2.98 0.27; In 2.05 -0.49 -2.22; Ga 0.04 2.35 2.10; In 3.01 0.42 1.49; O -3.30 0.46 -0.70", "imaginary_wavenumber_cm⁻¹": 291}, "end": {"hydrogen_is": "H on metal", "hydrogen": [{"nearest_O_Å": 2.373, "its_metals": "Zn at 1.69 Å (5 O), In at 1.92 Å (5 O)", "Bader_charge_e": -0.43}]}, "end_over_the_start_eV": {"r²SCAN": 0.84, "HSE06": 0.9, "DD-PBE0": 0.91, "HISS": 1.0, "HSE06, relaxed": 0.89}, "barrier_eV": {"r²SCAN": 1.41, "HSE06": 1.52, "DD-PBE0": 1.53, "HISS": 1.7, "HSE06, relaxed": 1.5}, "barrier's_range_across_methods": {"eV": 0.29, "percent_of_their_mean": 19}, "zero-point_change_eV": -0.09, "rates": {"100 °C": {"prefactor_THz": 400.0, "log10_of_the_rate_per_second": {"HSE06": -5.9, "DD-PBE0": -6.1, "HISS": -8.4, "HSE06, relaxed": -5.6}, "range_in_decades": 2.7, "H's_rate_over_D's": 1.8}, "250 °C": {"prefactor_THz": 250.0, "log10_of_the_rate_per_second": {"HSE06": -0.2, "DD-PBE0": -0.4, "HISS": -2.0, "HSE06, relaxed": 0.0}, "range_in_decades": 2.0, "H's_rate_over_D's": 1.5}, "400 °C": {"prefactor_THz": 200.0, "log10_of_the_rate_per_second": {"HSE06": 2.9, "DD-PBE0": 2.8, "HISS": 1.6, "HSE06, relaxed": 3.1}, "range_in_decades": 1.5, "H's_rate_over_D's": 1.4}}, "notes": ["At the saddle, in r²SCAN, the highest filled level lies over the conduction edge or within 0.3 eV of it, so in a larger cell the band may take its electrons."]}]}], "note_on_the_runs": "A run of rough relaxations has up to four, with the time of all and the steps of the longest.", "run_times": ["rough r²SCAN relaxations of a search, in our DFT code, 11 runs (169 atoms): 170 to 564 s each on 8 vCPUs (AMD EPYC).", "rough r²SCAN bands, with their saddles and descents, in our DFT code, 41 runs (169 atoms): 117 to 2,404 s each on 8 vCPUs (AMD EPYC, Intel Xeon).", "a rough r²SCAN saddle and its descents, in our DFT code, 3 runs (169 atoms): 272 to 437 s each on 4 vCPUs (AMD EPYC).", "r²SCAN saddle search and single point, in our DFT code, 7 runs (169 atoms): 187 to 424 s each on 8 vCPUs (AMD EPYC, AMD EPYC 9755, Intel Xeon).", "single points in HSE06, DD-PBE0, HISS, with the search for lower states, in our DFT code, 2 runs (169 atoms): 40 to 41 s each on one H100.", "HSE06 saddle search and single point, in our DFT code (169 atoms): 31 s on one H100.", "r²SCAN relaxation and single point, in our DFT code, 6 runs (169 atoms): 150 to 315 s each on 8 vCPUs (AMD EPYC, AMD EPYC 9755).", "HSE06 relaxation and single point, in our DFT code (169 atoms): 23 s on one H100.", "the whole cell's rough r²SCAN force constants, by finite differences, in our DFT code, 7 runs (169 atoms): 163 to 183 s each on one H200.", "the whole cell's rough r²SCAN force constants, by finite differences, in our DFT code, 4 runs (169 atoms): 187 to 219 s each on one H100.", "single points in HSE06, DD-PBE0, HISS, with the search for lower states, in our DFT code, 10 runs (169 atoms): 37 to 98 s each on one H200.", "HSE06 saddle search and single point, in our DFT code, 5 runs (169 atoms): 27 to 29 s each on one H200.", "HSE06 relaxation and single point, in our DFT code, 5 runs (169 atoms): 20 to 24 s each on one H200.", "single points in r²SCAN, HSE06, DD-PBE0, HISS, with the search for lower states, in our DFT code, 6 runs (169 atoms): 41 to 63 s each on one H100."]}